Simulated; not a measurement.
{"formula": "Al2GeO4F2", "space_group": "Pnma", "property": "point defect", "of": {"defect": "N on O's site", "site": ["O", "4c", 0.2462, 0.25, 0.9563]}, "method": {"name": "HSE06 supercell at one k-point, with the atoms held where r²SCAN left them after a search in PBEsol, and corrected for its size", "program": "VASP 6.6.1, with our DFT code for the band gap and the permittivities, and pydefect 0.10.1 for the correction"}, "notes": ["Only the nearest neighbours are listed, so longer bonds may be left out.", "The remaining notes are on the crystal's structure and ground state.", "The gap in r²SCAN is typically 20 to 30% too narrow, by our tests."], "caution": "Some of these results are doubtful; see the notes after them.", "structure": {"cell": {"a": 8.988, "b": 8.529, "c": 4.758}, "sites": [["Al", "8d", 0.131, 0.082, 0.093], ["Ge", "4c", 0.4399, 0.25, 0.9003], ["O", "4c", 0.0345, 0.25, 0.2786], ["O", "4c", 0.2462, 0.25, 0.9563], ["O", "8d", 0.0088, 0.5838, 0.2063], ["F", "8d", 0.249, 0.5534, 0.8959]], "relaxed_in": "r²SCAN", "starting_structure": "a measured one from the Crystallography Open Database"}, "values": {"host_band_gap_eV": 6.47, "stable_charges": [0, -1], "further_charges_may_be_stable": true, "transition_levels": [{"charges": "0/-1", "above_valence_band_eV": 3.29, "below_conduction_band_eV": 3.18}]}, "ground_state": {"method": "r²SCAN", "program": "our DFT code", "energy_above_hull_meV_per_atom": 0, "magnetic_order": "none"}, "notes_on_the_results": {"notes": ["Charges from +1 to −1 were calculated, in a supercell of 72 atoms whose images lie 9.5 Å apart. There, at one mean-value k-point, away from Γ, VASP relaxed ten defect structures with PBEsol, and then, with r²SCAN, the best at each charge that the defect held. A relaxation stops, often at its first step in the second functional, once it is predicted to gain under 4 meV more in the first or 8 meV in the second, and that gain is counted. One that runs out of steps may have up to 50 meV left. The size correction (after Kumagai and Oba) uses a static permittivity of 6.6 to 7.0 by axis. Of three sites it is on the one that is lowest at a charge of −1, by 0.11 and 0.16 eV in PBEsol. Its other charges were started only there, and on another site its levels may differ.", "VASP then ran HSE06 on three of the defect's structures and on the perfect cell, with the atoms held. Those are the states that were stable in r²SCAN or might become so, and the hybrid hasn't tested any other charge. The valence-band top is the perfect cell's highest level, moved by r²SCAN's step from its k-point to the true top, and the gap of 6.5 eV is HSE06's by our DFT code.", "The study in r²SCAN has these doubts. At a charge of +1, but for the move of the valence-band top to HSE06's, holes are bound hardly more deeply than in the perfect crystal, if at all, and may lie on the host. So that charge isn't counted. Whether a charge more positive than 0 is stable isn't known, since that turns on an energy that this method can't give. The hybrid ran only on its structures, so a level beside a charge of +1 isn't settled here either.", "As the Fermi level rises through the gap, the defect's charge goes from 0 to −1. (0/−1) lies 3.29 eV above the valence-band top and 3.18 eV below the conduction-band bottom. No positive state was found to be stable in the gap (though the crossing (+1/0) lies only 0.48 eV inside the valence band).", "Counting from the valence-band top, the study from r²SCAN's energies, in the same gap, has (+1/0) at 0.08 eV; (0/−1) at 3.36 eV. Not all of that study's levels are settled.", "At a charge of −1, it has 1 Ge at 1.74 Å and 2 Al at 1.84 Å, where O had 1 Ge at 1.76 Å and 2 Al at 1.88 Å. At a charge of 0, with one unpaired electron and 86% of the atoms' spin on one N, it has 1 Ge at 1.81 Å and 2 Al at 1.91 Å, where O had 1 Ge at 1.76 Å and 2 Al at 1.88 Å.", "At a charge of +1, HSE06 leaves a force of 1.5 eV/Å, net of any in the perfect cell, on an atom of a localised state that misses being stable by 0.48 eV, so that state might gain up to some tenths of an eV by relaxing.", "HSE06 often makes so wide a gap too narrow, by a few tenths of an eV or, in the widest, by over 2 eV, so levels may lie further from one edge or both than is given, and one just inside the true gap may be missed."], "on_the_method": {"known_error": "Only two deep acceptors' levels were checked, which were 0.06 and 0.13 eV deeper than measured."}}, "run_times": {"this_property": ["Our DFT code, r²SCAN single point (36 atoms, 24 k-points): 13 s on 4 vCPUs (AMD EPYC).", "Our DFT code, HSE06 single point (36 atoms, 16 k-points): 64 s on 16 vCPUs (AMD EPYC).", "Our DFT code, r²SCAN single point with band energies (36 atoms, 54 k-points, bands at 4 k-points): 11 s on 16 vCPUs (AMD EPYC).", "Our DFT code, r²SCAN DFPT Γ-point phonons, permittivity and Born charges with their ground state (36 atoms, 24 k-points, further k-points of its own for the field's response): 81 s on 16 vCPUs (AMD EPYC).", "pydefect, finite-size charge corrections, 12 runs: 2 s each on 4 vCPUs (AMD EPYC), summing to 24 s.", "Its runs, timed or not, include those on the perfect crystal, and the semilocal search for the defect's structures."]}}